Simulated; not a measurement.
{"molecule": "TaCl4(NC4H8)", "what": "The cross section and rate for the ionisation of tetrachloro(pyrrolidino)tantalum by electrons, with its polarisability, in the gas", "formula": "C4H8Cl4NTa", "ligands": {"NC4H8": "pyrrolidino"}, "about": "Each species is calculated as one molecule in vacuum, in its lowest form found. Molecules are chosen to fill series, and some have never been made.", "series": ["The ions of TaCl4X, in the gas"], "method": {"structure": "The lowest form found of the neutral, a singlet, from starts that the learned potential OrbMol-v2 proposed. It was relaxed in ωB97X-D3(BJ), in PySCF.", "cross_section": "The binary-encounter-Bethe (BEB) model of Kim and Rudd (Phys. Rev. A 50, 3954), a formula with no fitted constant, on the binding and kinetic energies of Hartree–Fock orbitals from PySCF 2.15.1. Those are in def2-TZVP. The level with the largest share (97%) of the orbital that ωB97X-D3(BJ)'s ion lacks is moved to ωB97M-V's vertical ionisation energy, as is any that lies above that, and the others keep Hartree–Fock's energies, which are often too deep. The rates depend strongly on those levels, so they're rougher than the peak. It's the total over all the ions that a collision gives, but leaves out excitation followed by autoionisation. Orbitals of like energies are listed together. Atoms beyond Ne have that basis uncontracted, and SBKJC core potentials, after Huo and Kim (Chem. Phys. Lett. 319, 576). Ionisation from those cores is left out.", "on_G₀W₀'s_levels": "The same sum, on ωB97X-D3(BJ)'s orbitals in that basis, with their binding energies from PySCF's G₀W₀ (density-fitted, by analytic continuation), and with no level moved. Each estimates a band of the photoelectron spectrum, without spin–orbit coupling, though beyond about 20 eV a real band often breaks up into satellites. Levels that DFT puts deeper than 40 eV only keep DFT's energies, and are marked so. A level's make-up is Löwdin's, in the free atoms' orbitals.", "dipole_and_polarisability": "ωB97M-V without its VV10 term, in PySCF, with all electrons in x2c-TZVPPall and diffuse functions. The polarisability is the electronic part alone, from the dipole in small static fields."}, "checks_against_measurements": ["On 1 measured peak cross section of a transition metal's compound, BEB on Hartree–Fock's levels is off by 0.30 Å² (2.0%), but that is too few to judge. BEB on G₀W₀'s levels is off by 9.7%.", "The rates, and the cross sections away from the peak, aren't checked.", "On 23 measured first photoelectron bands of transition metals' compounds (mostly closed shells), G₀W₀ is off by a mean of 0.25 eV (2.6%) and at most 0.7 eV, which passes the limit of 5% that was set beforehand. Their deeper levels aren't checked.", "On 16 measured polarisabilities (of hydrides, halides, three metallocenes and OsO4), ωB97M-V is off by a mean of 0.31 Å³ (3.6%), which passes the limit of 6% that was set beforehand, as do its trends. It had no case like this one, so this counts as unchecked."], "vertical_ionisation_energy_eV": {"ωB97M-V": 9.48, "PBE0-D3(BJ)": 9.25, "r²SCAN-D4": 9.08, "B2GP-PLYP-D3(BJ)": 9.52}, "Hartree–Fock_orbitals_[binding_eV,kinetic_eV,electrons]": [[10.9, 38.7, 2, "moved to the ionisation energy"], [11.5, 25.9, 2], [12.2, 24.9, 6], [12.9, 26.0, 2], [13.2, 23.9, 2], [13.2, 27.4, 2], [13.7, 30.1, 2], [14.0, 23.4, 2], [14.0, 30.9, 2], [14.3, 26.2, 2], [14.4, 33.2, 2], [14.6, 21.5, 2], [14.8, 39.5, 2], [15.1, 27.2, 2], [15.6, 23.5, 2], [15.6, 34.9, 2], [16.5, 32.4, 2], [16.8, 26.7, 2], [19.0, 25.0, 2], [19.2, 31.0, 2], [22.5, 40.3, 2], [22.6, 34.8, 2], [27.7, 37.7, 2], [28.7, 41.7, 2], [29.1, 16.0, 6], [29.9, 14.7, 2], [34.0, 44.3, 2], [52.9, 46.5, 6], [91.9, 36.2, 2], [306.8, 435.9, 8], [424.6, 601.9, 2]], "BEB_cross_section_Å²": {"10 eV": 0.0678, "12 eV": 0.392, "15 eV": 2.66, "20 eV": 8.84, "30 eV": 17.7, "50 eV": 25.1, "70 eV": 26.8, "100 eV": 26.1, "200 eV": 20.7, "500 eV": 12.1, "1000 eV": 7.32}, "its_peak": {"eV": 75, "Å²": 26.8}, "BEB_rate_coefficient_for_Maxwellian_electrons_m³_per_s": {"kT = 2 eV": {"value": 4.1e-16, "with_the_methods'_highest_and_lowest_ionisation_energies": [4.1e-16, 4.6e-16]}, "kT = 3 eV": {"value": 4e-15, "with_the_methods'_highest_and_lowest_ionisation_energies": [4e-15, 4.2e-15]}, "kT = 5 eV": {"value": 3e-14, "with_the_methods'_highest_and_lowest_ionisation_energies": [3e-14, 3.1e-14]}, "kT = 10 eV": {"value": 1.7e-13, "with_the_methods'_highest_and_lowest_ionisation_energies": [1.7e-13, 1.8e-13]}}, "on_G₀W₀'s_levels": {"G₀W₀_levels_[binding_eV,kinetic_eV,electrons,make-up]": [[9.8, 39.5, 2, "48% N 2p, 24% Cl 3p"], [10.6, 26.2, 2, "100% Cl 3p"], [11.2, 25.2, 6, "97% Cl 3p"], [11.8, 26.7, 2, "81% Cl 3p"], [12.1, 24.4, 2, "84% Cl 3p"], [12.1, 27.6, 2, "73% Cl 3p"], [12.7, 23.8, 2, "84% Cl 3p"], [13.0, 27.1, 2, "72% Cl 3p"], [13.0, 31.2, 4, "56% C 2p, 27% H 1s"], [13.3, 29.7, 2, "43% Cl 3p, 21% C 2p"], [13.3, 33.2, 2, "35% Cl 3p, 21% C 2p"], [13.3, 33.4, 2, "61% C 2p"], [13.6, 27.7, 2, "68% Cl 3p, 23% Ta 5d"], [14.1, 23.8, 2, "77% Cl 3p"], [14.4, 34.5, 2, "44% C 2p, 24% H 1s"], [15.1, 34.0, 2, "43% C 2p, 26% N 2p"], [15.6, 27.2, 2, "65% C 2p, 30% H 1s"], [17.4, 25.5, 2, "61% C 2p, 20% H 1s"], [17.4, 31.5, 2, "45% C 2p, 22% N 2p"], [19.9, 41.1, 2, "29% C 2p, 27% C 2s"], [20.3, 35.8, 2, "31% C 2p, 29% C 2s"], [24.2, 16.1, 6, "92% Cl 3s"], [24.2, 38.6, 2, "52% C 2s, 21% H 1s"], [24.8, 42.8, 2, "42% C 2s, 20% C 2p"], [25.0, 14.8, 2, "80% Cl 3s"], [28.8, 44.7, 2, "34% N 2s, 33% C 2s"], [47.6, 46.4, 6, "97% Ta 5p", "DFT's"], [82.0, 36.6, 2, "97% Ta 5s", "DFT's"], [280.8, 435.5, 8, "99% C 1s", "DFT's"], [393.5, 601.4, 2, "100% N 1s", "DFT's"]], "BEB_cross_section_Å²": {"10 eV": 0.0181, "12 eV": 0.745, "15 eV": 4.51, "20 eV": 11.9, "30 eV": 21.9, "50 eV": 29.8, "70 eV": 31.2, "100 eV": 30.0, "200 eV": 23.4, "500 eV": 13.5, "1000 eV": 8.16}, "its_peak": {"eV": 70, "Å²": 31.2}, "BEB_rate_coefficient_for_Maxwellian_electrons_m³_per_s": {"kT = 2 eV": 6.4e-16, "kT = 3 eV": 5.9e-15, "kT = 5 eV": 4.1e-14, "kT = 10 eV": 2.2e-13}, "agreement": "Its first level, at 9.84 eV, is 4% above ωB97M-V's vertical ionisation energy. Its peak is 16% above that on Hartree–Fock's levels, and its rate at kT = 3 eV is 46% above theirs."}, "in_ωB97M-V": {"dipole_moment_D": 5.06, "mean_polarisability_Å³": 23.2}, "atoms_in_ωB97X-D3(BJ)_Å": "Ta 0.000 0.000 0.000; Cl 1.932 1.104 -0.712; Cl -0.760 -0.021 -2.181; Cl -2.090 -0.828 0.637; Cl -0.041 1.430 1.814; C 2.373 -3.163 1.463; C 1.614 -3.878 0.343; C 0.400 -2.973 0.129; N 0.912 -1.611 0.416; C 2.239 -1.691 1.073; H 3.424 -3.472 1.549; H 1.883 -3.346 2.433; H 2.228 -3.913 -0.572; H 1.321 -4.907 0.597; H -0.411 -3.200 0.841; H -0.018 -3.025 -0.887; H 2.292 -1.000 1.927; H 3.010 -1.388 0.344", "run_times": ["ωB97X-D3(BJ) relaxations of a neutral species, with its vibrations, and its single points in four functionals and with spin–orbit coupling, and its ions at that structure, its Hartree–Fock orbitals and its dipole in small fields, in PySCF (18 atoms): 1,346 s on 16 vCPUs (Intel Xeon).", "ωB97X-D3(BJ) single points of a neutral and its cation, with the neutral's Hartree–Fock orbitals and G0W0 levels, in PySCF (18 atoms): 255 s on 16 vCPUs (AMD EPYC)."]}